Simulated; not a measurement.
{"series": "The Σ29 (730)[001] symmetric tilt boundary in fcc crystals", "what_changes": "the crystal", "about": "These values are gathered from the members' own records, and the series may have further members that aren't given here. A pair of members is compared in the methods that have both. The methods disagree on it if two put it in opposite orders, each by more than any stated margin, and it's otherwise too close to tell if one is within that margin. Signs are counted likewise. A percentage is null where the mean size is within the margin. Agreement between methods doesn't show that they're right.", "quantities": [{"quantity": "the boundary's energy, in J/m²", "methods_and_checks": ["DFT at 0 K in the DFT code, on the lowest form that a search with potentials found, but for any that was set aside. r²SCAN relaxed it, and PBEsol and RPBE are single points, scaled to their own bulk volumes. The parted faces keep the boundary's repeat, with no larger reconstruction, and may keep part of the boundary. This sort missed its lab check, of clean boundaries in metals. The median of three of our higher-energy boundaries stood for a polycrystal. The energies were measured hot, and ours are at 0 K. Works of separation are unchecked."], "members": [{"member": "Al", "r²SCAN": 0.713, "PBEsol": 0.613, "RPBE": 0.537}, {"member": "Cu", "r²SCAN": 1.08, "PBEsol": 1.134, "RPBE": 0.878}, {"member": "Ir", "r²SCAN": 1.853, "PBEsol": 2.028, "RPBE": 1.698}, {"member": "Rh", "r²SCAN": 1.622, "PBEsol": 1.806, "RPBE": 1.462}], "agreement": {"margin": 0.02, "all methods": {"on_each_member's_sign": {"agree": 4, "disagree": 0}, "on_each_pair's_order": {"agree": 6, "disagree": 0}}, "PBEsol against r²SCAN": {"on_each_member's_sign": {"agree": 4, "disagree": 0}, "on_each_pair's_order": {"agree": 6, "disagree": 0}, "mean_difference": 0.0782, "mean_absolute_difference_as_percent_of_the_mean_size": 9.7, "mean_absolute_difference_in_changes_between_members_as_percent_of_their_mean_size": 24.6}, "RPBE against r²SCAN": {"on_each_member's_sign": {"agree": 4, "disagree": 0}, "on_each_pair's_order": {"agree": 6, "disagree": 0}, "mean_difference": -0.173, "mean_absolute_difference_as_percent_of_the_mean_size": 13.2, "mean_absolute_difference_in_changes_between_members_as_percent_of_their_mean_size": 4.0}}}, {"quantity": "the work of separation, in J/m²", "methods_and_checks": ["DFT at 0 K in the DFT code, on the lowest form that a search with potentials found, but for any that was set aside. r²SCAN relaxed it, and PBEsol and RPBE are single points, scaled to their own bulk volumes. The parted faces keep the boundary's repeat, with no larger reconstruction, and may keep part of the boundary. This sort missed its lab check, of clean boundaries in metals. The median of three of our higher-energy boundaries stood for a polycrystal. The energies were measured hot, and ours are at 0 K. Works of separation are unchecked."], "members": [{"member": "Al", "r²SCAN": 1.63, "PBEsol": 1.79, "RPBE": 1.35}, {"member": "Cu", "r²SCAN": 2.79, "PBEsol": 2.93, "RPBE": 1.93}, {"member": "Ir", "r²SCAN": 4.82, "PBEsol": 5.08, "RPBE": 3.92}, {"member": "Rh", "r²SCAN": 3.98, "PBEsol": 4.29, "RPBE": 3.11}], "agreement": {"margin": 0.04, "all methods": {"on_each_member's_sign": {"agree": 4, "disagree": 0}, "on_each_pair's_order": {"agree": 6, "disagree": 0}}, "PBEsol against r²SCAN": {"on_each_member's_sign": {"agree": 4, "disagree": 0}, "on_each_pair's_order": {"agree": 6, "disagree": 0}, "mean_difference": 0.218, "mean_absolute_difference_as_percent_of_the_mean_size": 6.6, "mean_absolute_difference_in_changes_between_members_as_percent_of_their_mean_size": 5.7}, "RPBE against r²SCAN": {"on_each_member's_sign": {"agree": 4, "disagree": 0}, "on_each_pair's_order": {"agree": 6, "disagree": 0}, "mean_difference": -0.728, "mean_absolute_difference_as_percent_of_the_mean_size": 22.0, "mean_absolute_difference_in_changes_between_members_as_percent_of_their_mean_size": 17.4}}}, {"quantity": "the excess volume, in Å³/Å²", "methods_and_checks": ["DFT at 0 K in the DFT code, on the lowest form that a search with potentials found, but for any that was set aside. r²SCAN relaxed it, and PBEsol and RPBE are single points, scaled to their own bulk volumes. The parted faces keep the boundary's repeat, with no larger reconstruction, and may keep part of the boundary. This sort missed its lab check, of clean boundaries in metals. The median of three of our higher-energy boundaries stood for a polycrystal. The energies were measured hot, and ours are at 0 K. Works of separation are unchecked."], "members": [{"member": "Al", "r²SCAN": 0.48}, {"member": "Cu", "r²SCAN": 0.34}, {"member": "Ir", "r²SCAN": 0.41}, {"member": "Rh", "r²SCAN": 0.36}]}]}